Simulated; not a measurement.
{"formula": "Sr2AgIn12", "space_group": "P4/nbm", "property": "orbital make-up of the electronic states", "method": {"name": "r²SCAN, with Löwdin's projections of the states", "program": "our DFT code", "known_error": "In our tests on 61 crystals, our DFT code and VASP agreed within 0.05 eV on a centre and 1 point on a share nine times in ten, but another choice of orbitals often changes a share by 10 to 60% of itself, and typically moves a centre by 0.1 eV, or by 0.3 for an early metal's d and 0.7 for a metal's p."}, "notes": ["Our DFT code projects the states on free atoms' orbitals, made orthogonal by Löwdin's method, and our own script averages over energy, so counts and shares are approximate.", "A shell's centre is the mean energy of the middle 80% of its filled states, over all its element's atoms, and its marks are the means around their 10% and 90% points. Its count includes its share of the bonds, so a formally empty shell has one too.", "Energies are from the Fermi level, and states are counted down to −12 eV, or −17 for In 5s and In 5p. A shell may have gaps between its marks, so its centre is a mean and needn't be a level. Weight in a distant band can pull a mark far out, and the centre too.", "Densities of states are of both spins, and are converged to about 5%, except beside narrow peaks and in dips. Those at the Fermi level are averaged over about 0.1 eV, so beside a steep edge they take in its tail.", "The rest of the states lies in shells that aren't named, such as most elements' outer s, or in no orbital, as between the atoms. Most metals' empty p shells aren't projected on, so their neighbours' counts and shares take in part of that weight.", "The empty d shell of Sr is projected on for the shares, and not for the counts.", "The d shell of Sr is wide enough to take in part of the neighbours' states, so its weight at the Fermi level can be too high.", "These states are calculated without spin–orbit coupling, which would split In 5p."], "structure": {"origin_choice": 2, "cell": {"a": 6.862, "c": 17.606}, "sites": [["Sr", "4h", 0.75, 0.25, 0.2481], ["Ag", "2c", 0.75, 0.25, 0], ["In", "4g", 0.25, 0.25, 0.1834], ["In", "4g", 0.25, 0.25, 0.3428], ["In", "8m", 0, 1, 0.0871], ["In", "8m", 0.0809, 0.9191, 0.57]], "relaxed_in": "r²SCAN", "starting_structure": "a calculated one from the Alexandria database"}, "values": {"filled_shells": {"Ag 4d": {"electrons_per_atom": 9.7, "centre_eV": -5.62, "lower_mark_eV": -6.3, "upper_mark_eV": -4.7}, "In 5s": {"electrons_per_atom": 1.2, "centre_eV": -5.5, "lower_mark_eV": -8.5, "upper_mark_eV": -1.7}, "In 5p": {"electrons_per_atom": 2.1, "centre_eV": -2.93, "lower_mark_eV": -7.1, "upper_mark_eV": -0.5}}, "states_at_the_fermi_level_per_eV_per_atom": 0.36, "mean_states_per_eV_per_atom_in_ranges_from_the_fermi_level": {"−1.5 to 0 eV": 0.44, "−0.3 to 0 eV": 0.38, "0 to 0.3 eV": 0.26, "0 to 1.5 eV": 0.36}, "shares_at_the_fermi_level_percent": {"In 5p": 67, "In 5s": 16, "Sr 4d": 13, "Ag 4d": 1, "the rest": 3}, "states_at_the_fermi_level_per_eV_per_atom_of_its_element": {"Sr 4d": 0.35, "Ag 4d": 0.048, "In 5s": 0.071, "In 5p": 0.3}}, "ground_state": {"method": "r²SCAN", "program": "our DFT code", "energy_above_hull_meV_per_atom": 0, "magnetic_order": "none"}, "notes_on_the_results": {"notes": ["Within 1.5 eV of the Fermi level the density of states, per eV and atom and averaged over about 0.1 eV, is highest (0.55) at −1.20 eV. It stays above half of that from −2.98 to +0.13 eV, which reaches beyond those 1.5 eV. Within 1.5 eV of the Fermi level it is lowest (0.20) at +0.30 eV."]}, "run_times": {"this_property": ["Our DFT code, r²SCAN single point with density of states, 2 runs (30 atoms, 75 k-points, 400-point k-mesh for the density of states): 2.4 to 2.5 min each on 16 vCPUs (AMD EPYC).", "Of these, the runs added for the analysis of the shells (methods run: r²SCAN) used 39 vCPU-minutes.", "Of these, the runs added for the analysis of the Fermi level (methods run: r²SCAN) used 38 vCPU-minutes.", "A calculation may also rest on runs that weren't added for it."]}}